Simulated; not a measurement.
{"formula": "NaCeP2Se6", "space_group": "P2_1/c", "property": "a calculation that gave no result", "of": "relaxed structure and ground state", "method": {"name": "r²SCAN-L", "program": "VASP 6.6.1", "in_general": "The crystal is relaxed with density functional theory in VASP, a plane-wave PAW code, using r²SCAN-L, a meta-GGA functional that takes the density's Laplacian in place of the orbitals' kinetic energy, with spin. DFT starts from a learned potential's guess (PET-MAD or PET-OMat) where that lies near the starting structure, and from the starting structure too where the guess goes far. A few collinear magnetic orders are tried wherever a moment survives, and the relaxation keeps the starting symmetry unless such an order lowers it. All this is at 0 K, for perfectly ordered crystals, without zero-point energy, spin–orbit coupling, a Hubbard U or long-range dispersion forces. VASP gives the energies, forces and stresses, and our own optimiser moves the atoms and the cell, with the stress corrected for the finite cutoff. With moments it converges badly in VASP at these settings. In our tests on 16 small magnets a tenth of its runs failed, and only four crystals had a result after four or more hours on 16 CPUs. Four elements that it doesn't take here converged in it to energies that seem too low by over 0.1 eV per atom, and a compound could do the same."}, "notes": ["Its times may leave out other runs that it had begun."], "structure": {"relaxed_in": null, "starting_structure": "a measured one from the Crystallography Open Database", "before_relaxation": {"space_group": "P2_1/c", "cell": {"a": 12.142, "b": 7.698, "c": 11.74, "beta": 111.55}, "sites": [["Na", "4e", 0.1402, 0.1071, 0.3767], ["Ce", "4e", 0.3431, 0.6059, 0.5885], ["P", "4e", 0.1934, 0.6123, 0.249], ["P", "4e", 0.3186, 0.0991, 0.7478], ["Se", "4e", 0.0863, 0.5017, 0.3432], ["Se", "4e", 0.1132, 0.7015, 0.0594], ["Se", "4e", 0.2031, 0.2074, 0.1269], ["Se", "4e", 0.3101, 0.6794, 0.8541], ["Se", "4e", 0.4062, 0.1951, 0.9365], ["Se", "4e", 0.4485, 0.5257, 0.182]]}}, "notes_on_the_results": {"notes": ["The electrons did not reach self-consistency."]}, "run_times": {"this_calculation": ["The learned potential PET-MAD, first guess at the structure, which DFT may not use (40 atoms): 13 s on 4 vCPUs (Intel Xeon).", "VASP, r²SCAN-L single point (40 atoms, 9 k-points, spin-polarised, light settings): 25 min on 16 vCPUs (AMD EPYC).", "The learned potential PET-OMat, finite-difference Hessian to precondition DFT's relaxation (40 atoms): 14 s on 4 vCPUs (AMD EPYC).", "VASP, r²SCAN-L relaxation, with its SCF unconverged, 2 runs (40 atoms, 12 k-points, spin-polarised): 2.1 to 2.2 h each on 32 vCPUs.", "VASP, check of an input that wasn't run, unfinished: 2 s on 32 vCPUs (AMD EPYC).", "Together these used 145 vCPU-hours."]}}